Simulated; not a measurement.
{"formula": "C18H9N5", "space_group": "P-1", "property": "refractive index and optical absorption", "method": {"name": "r²SCAN+rVV10 by independent particles, moved to HSE06's gap, without excitons, local fields, phonons or spin–orbit coupling", "program": "dft", "known_error": "In our tests on three crystals of molecules or rare-gas atoms the refractive index was 6 to 9% too high, partly because their relaxed cells are denser than the measured ones."}, "notes": ["Local fields, which are strong in a molecule or a molecular ion, would lower the index most along its bonds, and can halve the birefringence.", "The onsets rest on HSE06's gap, which is too narrow in such crystals, and leave out excitons, which lower a real edge and so take back much of that error, or reverse it. In our two tests, that gap lay 0.3 and 0.4 eV above the measured edge of absorption.", "Coordinates of k are in the reciprocal axes of the conventional cell."], "caution": "The crystal's structure or ground state is in some doubt; see the notes after the results.", "structure": {"cell": {"a": 6.915, "b": 7.6, "c": 13.241, "alpha": 78.84, "beta": 77.65, "gamma": 75.14}, "sites": [["C", "2i", 0.1192, 0.263, 0.0986], ["C", "2i", 0.1467, 0.0437, 0.2733], ["C", "2i", 0.1653, 0.0868, 0.166], ["C", "2i", 0.1637, 0.8059, 0.4255], ["C", "2i", 0.184, 0.8575, 0.3154], ["C", "2i", 0.2246, 0.0571, 0.9922], ["C", "2i", 0.2259, 0.9531, 0.0986], ["C", "2i", 0.2398, 0.7216, 0.2486], ["C", "2i", 0.265, 0.7678, 0.1397], ["C", "2i", 0.2709, 0.5334, 0.2937], ["C", "2i", 0.2892, 0.9861, 0.899], ["C", "2i", 0.3007, 0.0916, 0.7933], ["C", "2i", 0.3012, 0.28, 0.7744], ["C", "2i", 0.3041, 0.3772, 0.6743], ["C", "2i", 0.3152, 0.0032, 0.7072], ["C", "2i", 0.3105, 0.2893, 0.5903], ["C", "2i", 0.3191, 0.1012, 0.6072], ["C", "2i", 0.3479, 0.792, 0.9034], ["H", "2i", -0.0099, 0.5408, 0.0851], ["H", "2i", 0.018, 0.4271, 0.2102], ["H", "2i", 0.1023, 0.1469, 0.325], ["H", "2i", 0.3146, 0.6584, 0.0922], ["H", "2i", 0.3045, 0.3485, 0.8381], ["H", "2i", 0.311, 0.3657, 0.5123], ["H", "2i", 0.3044, 0.5226, 0.6607], ["H", "2i", 0.3221, 0.8567, 0.7187], ["H", "2i", 0.3256, 0.0306, 0.5425], ["N", "2i", 0.0475, 0.4235, 0.1327], ["N", "2i", 0.1467, 0.7669, 0.5153], ["N", "2i", 0.1514, 0.2419, 0.9986], ["N", "2i", 0.2919, 0.3805, 0.3312], ["N", "2i", 0.3953, 0.6346, 0.9016]], "relaxed_in": "r²SCAN+rVV10", "starting_structure": "a measured one from the Crystallography Open Database"}, "values": {"refractive_index_at_long_wavelengths": 2.08, "electronic_permittivity": 4.48, "refractive_index_at_589_nm": 2.62, "refractive_index_at_589_nm_by_polarisation": {"along a": 1.65, "nearly perpendicular to the ac plane": 2.31, "at 12° from c": 3.9}, "birefringence_at_long_wavelengths": 0.949, "birefringence_at_589_nm": 2.249, "abbe_number": null, "onset_of_direct_absorption_at_1_per_μm_eV": 2.3, "onset_above_band_gap_eV": 0.08, "onset_of_direct_absorption_at_10_per_μm_eV": 2.3, "direct_absorption_at_589_nm_per_μm": 0, "efficiency_of_an_ideal_solar_cell_0.5_μm_thick_by_direct_absorption_percent": 8.6}, "ground_state": {"method": "r²SCAN+rVV10", "program": "dft", "energy_above_hull_meV_per_atom": 274, "magnetic_order": "none"}, "notes_on_the_results": {"notes": ["Every transition is moved up by 0.54 eV, which makes the least direct gap 2.30 eV, as in HSE06. The band gap in HSE06 is 2.22 eV, and without phonons nothing is absorbed between the two.", "The transition across r²SCAN+rVV10's least direct gap, at the zone-boundary point k = (0, 0.5, 0), is weak: its Kane energy 2|p|²/m is 0.68 eV, as a mean over polarisations. That is summed over the 2 transitions within about 0.03 eV of the lowest. The first transition at that point whose mean Kane energy is 1 eV or more lies 1.81 eV higher. But absorption is strong just above that gap, so the transition across the least direct gap doesn't describe the edge.", "The polarisations' onsets lie close together: their spread, from where one reaches 1 per μm to where all do, is 0.04 eV.", "Up to 9 eV, the mean ε₂, smoothed by 0.1 eV, has 5 peaks, of which the lowest in energy and the most prominent are 11 at 2.4 eV, 4.7 at 4.1 eV, 5.0 at 4.9 eV and 3.0 at 8.7 eV.", "The mean index doesn't rise from 656 nm to 486, where it is 2.39 and 1.32, so it has no Abbe number.", "The mean indices, the absorption, its onsets and the efficiency are from n and k averaged over the three principal polarisations, whose permittivities are the eigenvalues of the complex tensor. The electronic permittivity is the mean of those eigenvalues in the static limit, and so needn't be the mean index squared.", "Sunlight (AM1.5G) offers 10.2 mA/cm² above the band gap of 2.22 eV, of which a film 500 nm thick on a mirror, with no reflection at its front, absorbs 4.9 by direct transitions. With only the radiative loss of a perfect absorber with that gap, a film's efficiency would be 8.6%.", "At photon energies where a polarisation has a negative ε₁ and an ε₂ under 0.05, it reflects light and hardly absorbs it, so its k counts as zero in the absorption, the onsets and the efficiency. That holds for a uniform film, and for these smeared lines, which have no far tails. Lines with tails could absorb much of that light, and so could a film of very fine grains, unless all three ε₁ are negative. Counting that k would raise the efficiency from 8.6 to 14.2%. Part of the solar current comes from photon energies at which a polarisation has a negative ε₁, and a flat face would reflect over 90% of its light. Leaving those k out would lower the efficiency from 8.6 to 7.4%.", "The remaining notes are on the crystal's structure and ground state.", "Its volume ends 6% smaller than in the measured structure from which it began. The calculation leaves out thermal and zero-point expansion.", "In our tests on crystals of molecules, so narrow a gap in r²SCAN+rVV10 was typically 25 to 40% narrower than HSE06's, which may itself be too narrow."]}, "run_times": {"this_property": ["HSE06 single point with band energies (64 atoms, 18 k-points, bands at 7 k-points): 48 s on 32 vCPUs (Intel Xeon).", "r²SCAN+rVV10 single point with independent-particle optics (64 atoms, 32 k-points, 8-point k-mesh for the optics, 262 bands, k·p interpolation between the k-points): 95 s on 16 vCPUs (Intel Xeon).", "r²SCAN+rVV10 single point with independent-particle optics (64 atoms, 32 k-points, 1 k-point for the optics, 83 empty bands): 61 s on 16 vCPUs (Intel Xeon).", "Together these used 67 vCPU-minutes."]}}